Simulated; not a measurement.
{"formula": "C14H12ClNO", "space_group": "Pc", "property": "band gap", "method": {"name": "HSE06, without phonons or spin–orbit coupling, but for the values that name the coupling", "program": "dft", "known_error": ""}, "notes": ["Coordinates of k are in the reciprocal axes of the conventional cell."], "values": {"band_gap_eV": 3.34, "gap_type": "indirect", "valence_top_at": "zone-boundary point k = (0.5, 0, 0)", "conduction_bottom_at": "zone-boundary point k = (0.5, 0.5, −0.5)", "least_direct_gap_eV": 3.45, "least_direct_gap_at": "zone-boundary point k = (0.5, 0, 0)", "band_gap_with_spin_orbit_eV": 3.34}, "structure": {"cell": {"a": 13.714, "b": 6.735, "c": 6.026, "beta": 95.99}, "sites": [["C", "2a", 0, 0.1689, 0], ["C", "2a", 0.0162, 0.3295, 0.4263], ["C", "2a", 0.0917, 0.1874, 0.1189], ["C", "2a", 0.1006, 0.2694, 0.3336], ["C", "2a", 0.2709, 0.3097, 0.3731], ["C", "2a", 0.3652, 0.2864, 0.5005], ["C", "2a", 0.3724, 0.2133, 0.7222], ["C", "2a", 0.4512, 0.322, 0.3997], ["C", "2a", 0.4647, 0.1743, 0.8346], ["C", "2a", 0.5414, 0.2826, 0.5149], ["C", "2a", 0.5489, 0.2086, 0.7321], ["C", "2a", 0.8168, 0.2069, 0.9591], ["C", "2a", 0.9152, 0.2311, 0.0896], ["C", "2a", 0.9251, 0.3122, 0.3042], ["H", "2a", 0.0232, 0.3918, 0.593], ["H", "2a", 0.1562, 0.1321, 0.0495], ["H", "2a", 0.2343, 0.2139, 0.7107], ["H", "2a", 0.2699, 0.3465, 0.196], ["H", "2a", 0.446, 0.3776, 0.2301], ["H", "2a", 0.4694, 0.1147, 1.0022], ["H", "2a", 0.6202, 0.1765, 0.8195], ["H", "2a", 0.7852, 0.061, -0.0105], ["H", "2a", 0.7651, 0.3194, 1.0047], ["H", "2a", 0.8222, 0.2179, 0.78], ["H", "2a", 0.8604, 0.3627, 0.3775], ["H", "2a", 0.9939, 0.1031, 0.8349], ["O", "2a", 0.2923, 0.1798, 0.8249], ["N", "2a", 0.191, 0.2801, 0.4643], ["Cl", "2a", 0.6472, 0.316, 0.3829]], "relaxed_in": "r²SCAN+rVV10", "starting_structure": "a measured one from the Crystallography Open Database"}, "ground_state": {"method": "r²SCAN+rVV10", "program": "dft", "energy_above_hull_meV_per_atom": 226, "band_gap_eV": 2.61, "magnetic_order": "none"}, "notes_on_the_results": {"notes": ["Spin–orbit coupling doesn't change the gap in r²SCAN on this structure, and so is taken not to change HSE06's.", "The remaining notes are on the crystal's structure and ground state.", "Its volume ends 7% smaller than in the measured structure from which it began. The calculation leaves out thermal and zero-point expansion."]}, "run_times": {"this_property": ["HSE06 single point with band energies (58 atoms, 24 k-points, bands at 4 k-points): 25 s on 32 vCPUs (AMD EPYC).", "r²SCAN single point, 2 runs (58 atoms): 7 s (24 k-points) and 26 s (72 k-points) on 16 vCPUs.", "r²SCAN single point with band energies, 2 runs (58 atoms, 24 k-points): 17 s (bands at 21 k-points) and 35 s (bands at 57 k-points) on 16 vCPUs (AMD EPYC).", "r²SCAN+SOC single point with band energies (58 atoms, 24 k-points, with a search for the band edges over many further k-points): 2.5 min on 16 vCPUs (Intel Xeon).", "Together these used 76 vCPU-minutes.", "Of these, the runs added for a study of the band edges with spin–orbit coupling (methods run: r²SCAN, r²SCAN+SOC) used 62 vCPU-minutes.", "A calculation may also rest on runs that weren't added for it."]}}